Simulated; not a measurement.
{"conductor": "RhAl (CsCl type)", "boundary": "Σ33 (441)[1-10] symmetric tilt boundary", "disorientation_deg": 20.1, "series": ["The resistance of grain boundaries in RhAl (CsCl type): symmetric tilt about [1-10]", "The resistance of the Σ33 (441)[1-10] symmetric tilt boundary in cubic conductors"], "method": "Landauer transmission at zero bias between two semi-infinite perfect crystals, from plane-wave PAW DFT in our DFT code, in r²SCAN, PBEsol and LAK (the meta-GGA of Lebeda, Aschebrock and Kümmel), all on one structure. The junction's potential comes from a slab of 206 atoms, with about 15 Å or more of each crystal, k-points that span 57 Å or more, Fermi–Dirac occupations at 300 K and no search for lower electronic states. Each crystal's potential comes from a bulk run of its own. The plane waves fade out smoothly around 450 eV in r²SCAN, 360 eV in PBEsol and 570 eV in LAK. The conductance per area, G, is averaged over the electrons' energies at 300 K, with the atoms at rest, and is summed over 1,357 inequivalent k-points in r²SCAN, which the program refined. With G₁ and G₂ the perfect crystals' ballistic conductances, the specific resistance is 1/G − (1/G₁ + 1/G₂)/2, a formula that takes the arriving electrons' directions to be randomised. 1 fΩ m² is 10⁻¹⁵ Ω m². In r²SCAN, PBEsol and LAK we left out the program's second self-consistent run, at 300 K and on refined k-points.", "structure_found_by": "The clean boundary is flat, ordered and at 0 K. 3,747 trials on interatomic potentials, ranked by the learned potential PET-MAD, proposed its forms, at the crystal's own composition. r²SCAN relaxed the best in a periodic bicrystal, whose boundaries are about 12 Å apart, and this is the lowest that ended soundly, or the simplest that ties with it. It was then set between two perfect crystals at r²SCAN's lattice, which were held at the offset of that bicrystal's grains, and r²SCAN relaxed the 24 Å between them again, in a slab with about 7 Å or more of each.", "tests": "On 15 ordered grain boundaries in 11 conductors, 25 Å of each crystal in the slab changed the resistance by at most 0.5%. Relaxing a region about 10 Å thicker around each of those boundaries changed its resistance by at most 2%. As a second code, SIESTA with TBtrans repeated 200 of our smaller ordered boundaries in PBEsol, on the same structures and by the same formula. Of those, 95 had a guest, and 183 were drawn at random. It gave no result on 2 more. Our DFT code's whole resistance differed from SIESTA's by a median 1.3%, and by at most 20%.", "lab_check": "We found no usable measurement of the resistance of a boundary or fault in such a compound. On elemental metals' clean boundaries this method missed its lab check, as in earlier studies, since real polycrystals resisted up to several times as much.", "results": {"r²SCAN": {"specific_resistance_fOhm_m2": 3.7, "conductance_per_fOhm_m2": 0.164, "perfect_crystal's_ballistic_conductance_per_fOhm_m2": 0.417, "percent_of_channels_reflected": 60.6, "program's_estimate_of_the_k_sum's_error_in_the_conductance_percent": 0.7}, "PBEsol": {"specific_resistance_fOhm_m2": 3.47, "conductance_per_fOhm_m2": 0.1719, "perfect_crystal's_ballistic_conductance_per_fOhm_m2": 0.426, "percent_of_channels_reflected": 59.6, "program's_estimate_of_the_k_sum's_error_in_the_conductance_percent": 0.7}, "LAK": {"specific_resistance_fOhm_m2": 4.18, "conductance_per_fOhm_m2": 0.15, "perfect_crystal's_ballistic_conductance_per_fOhm_m2": 0.402, "percent_of_channels_reflected": 62.7, "program's_estimate_of_the_k_sum's_error_in_the_conductance_percent": 0.7}}, "range_across_methods_as_percent_of_their_mean": 18.9, "resistivity_that_one_such_boundary_across_a_line_every_10_nm_would_add_uOhm_cm": {"r²SCAN": 37.0, "PBEsol": 34.7, "LAK": 41.8}, "copper_calculated_likewise": {"boundary": "Σ5 (210)[001] symmetric tilt boundary", "specific_resistance_fOhm_m2": {"r²SCAN": 0.142, "PBEsol": 0.14, "LAK": 0.146}, "this_boundary's_over_that": {"r²SCAN": 26, "PBEsol": 25, "LAK": 29}}, "the_boundary": {"about": "In r²SCAN, for the clean boundary in the periodic bicrystal. A bond joins unlike atoms within 3.22 Å. An atom is disturbed if its neighbours lie, as a root mean square, over a tenth of the shortest bond from their places in either grain.", "lattice_constants_A": [2.979, 2.979, 2.979], "energy_J_m2": 1.609, "excess_volume_A3_per_A2": 0.42, "repeat's_area_A2": 51.0, "the_boundary's_plane_is": "no mirror or glide plane", "disturbed_atoms_per_nm2": 31.4, "net_bonds_missing_per_nm2": 15.7, "shortest_distances_A": {"bicrystal": {"Al–Al": 2.49, "Al–Rh": 2.38, "Rh–Rh": 2.75}, "bulk": {"Al–Al": 2.98, "Al–Rh": 2.58, "Rh–Rh": 2.98}}}, "its_electrons": {"method": "r²SCAN", "percent_reflected_at_0.15_eV_below_the_Fermi_level_at_it_and_0.15_eV_above": [60, 60, 63], "least_and_most_Bader_charge_e": {"between_the_crystals": {"Rh": [-2.72, -1.69], "Al": [1.74, 2.16]}, "in_the_lower_crystal": {"Al": 2.15, "Rh": -2.15}}}, "structure": {"repeat_in_the_plane_A": [[4.2123, 0.0, 0.0], [2.1061, 12.0989, 0.0]], "lower_crystal": {"fills_the_heights_below_A": -0.104, "vectors_A": [[4.2123, 0.0, 0.0], [-2.1061, 12.0989, 0.0], [0.0, -2.9331, 0.5185]], "atoms_A": [["Rh", 2.255, 11.85, 3.655], ["Al", 2.255, 10.75, 5.988]]}, "atoms_between_A": [["Rh", 2.256, 8.182, 0.028], ["Al", 4.362, 6.715, 0.281], ["Rh", 2.256, 5.249, 0.551], ["Al", 4.363, 3.787, 0.799], ["Rh", 2.257, 2.321, 1.067], ["Al", 0.151, 0.856, 1.313], ["Rh", 4.364, 11.485, 1.573], ["Al", 2.258, 10.013, 1.835], ["Rh", 4.364, 8.545, 2.096], ["Al", 2.258, 7.078, 2.362], ["Rh", 4.363, 5.616, 2.624], ["Al", 2.257, 4.155, 2.886], ["Rh", 4.364, 2.691, 3.138], ["Al", 2.258, 1.227, 3.394], ["Rh", 2.259, 11.854, 3.628], ["Al", 4.367, 10.38, 3.902], ["Rh", 2.262, 8.905, 4.152], ["Al", 4.368, 7.437, 4.447], ["Rh", 2.259, 5.98, 4.704], ["Al", 4.364, 4.527, 4.975], ["Rh", 2.256, 3.068, 5.223], ["Al", 4.362, 1.604, 5.471], ["Rh", 2.257, 0.127, 5.683], ["Al", 2.265, 10.755, 5.941], ["Rh", 4.377, 9.266, 6.198], ["Al", 2.27, 7.787, 6.529], ["Rh", 4.37, 6.341, 6.797], ["Al", 2.255, 4.897, 7.096], ["Rh", 4.355, 3.454, 7.313], ["Al", 2.245, 1.973, 7.56], ["Rh", 0.141, 0.492, 7.72], ["Al", 4.382, 11.111, 8.001], ["Rh", 2.295, 9.65, 8.198], ["Al", 4.411, 8.174, 8.615], ["Rh", 2.287, 6.708, 8.883], ["Al", 4.358, 5.305, 9.328], ["Rh", 2.225, 3.825, 9.445], ["Al", 4.331, 2.348, 9.575], ["Rh", 2.217, 0.832, 9.735], ["Al", 2.34, 11.408, 10.062], ["Rh", 4.501, 10.036, 10.251], ["Al", 2.424, 8.665, 10.516], ["Rh", 4.49, 7.231, 11.009], ["Rh", 4.216, 1.088, 11.641], ["Al", 2.18, 5.596, 11.656], ["Al", 2.121, 2.485, 11.651], ["Rh", 4.24, 4.103, 11.645], ["Al", 1.76, 8.178, 12.861], ["Rh", 3.869, 9.65, 12.911], ["Al", 6.055, 11.126, 13.003], ["Rh", 2.008, 0.638, 13.476], ["Al", 4.103, 2.199, 13.741], ["Rh", 2.003, 3.675, 13.873], ["Al", 4.079, 5.181, 13.971], ["Rh", 1.937, 6.465, 14.562], ["Al", 3.999, 7.923, 14.713], ["Rh", 1.902, 9.408, 15.033], ["Al", 4.032, 10.867, 15.161], ["Rh", 4.074, 0.245, 15.492], ["Al", 1.973, 1.733, 15.689], ["Rh", 4.078, 3.221, 15.999], ["Al", 1.963, 4.648, 16.27], ["Rh", 4.058, 6.103, 16.573], ["Al", 1.942, 7.577, 16.807], ["Rh", 4.043, 9.054, 17.075], ["Al", 1.946, 10.529, 17.298], ["Rh", 4.062, 11.988, 17.557], ["Al", 4.065, 1.353, 17.778], ["Rh", 1.96, 2.816, 18.071], ["Al", 4.064, 4.286, 18.344], ["Rh", 1.954, 5.743, 18.629], ["Al", 4.057, 7.212, 18.857], ["Rh", 1.95, 8.684, 19.136], ["Al", 4.058, 10.156, 19.37], ["Rh", 6.166, 11.619, 19.635], ["Al", 1.955, 0.981, 19.875], ["Rh", 4.062, 2.446, 20.146], ["Al", 1.956, 3.911, 20.41], ["Rh", 4.062, 5.38, 20.684], ["Al", 1.955, 6.849, 20.936], ["Rh", 4.06, 8.317, 21.193], ["Al", 1.954, 9.786, 21.45], ["Rh", 4.061, 11.25, 21.706], ["Al", 4.062, 0.617, 21.965], ["Rh", 1.956, 2.08, 22.219], ["Al", 4.062, 3.546, 22.487], ["Rh", 1.956, 5.013, 22.743], ["Al", 4.062, 6.482, 23.01], ["Rh", 1.956, 7.95, 23.257], ["Al", 4.063, 9.415, 23.529]], "upper_crystal": {"fills_the_heights_above_A": 23.648, "vectors_A": [[-4.2123, 0.0, 0.0], [2.1061, -12.0989, 0.0], [0.0, 2.9331, 0.5185]], "atoms_A": [["Rh", 4.064, 0.249, 15.482], ["Al", 4.064, 1.349, 17.815]]}}, "run_times": ["r²SCAN relaxation between two leads, in our DFT code (144 atoms): 15 s on one H200.", "r²SCAN transmission in our DFT code (206 atoms): 445 s on one H100.", "PBEsol transmission in our DFT code (206 atoms): 390 s on one H100.", "LAK transmission in our DFT code (206 atoms): 557 s on one H100."]}